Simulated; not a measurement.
{"formula": "GaAlAs2", "space_group": "P-4m2", "property": "a dopant's or impurity's charge states, levels and formation energy", "of": {"defect": "C on Ga's site"}, "series": ["Guests on Ga's site in GaAlAs2 (P-4m2)", "C on Ga's site in different crystals"], "results": {"r²SCAN": {"method": {"name": "r²SCAN supercell at one k-point, searched from several starting structures in PBEsol, corrected for its size, and set against HSE06's band edges, with the energies of the states that are stable or nearly so from a larger supercell of 96 atoms at four k-points", "program": "VASP 6.6.1 for the supercells and the alignment of the band edges, and our DFT code for the host's permittivities, gap in HSE06 and competing phases, with our own scripts for the search, the relaxations and the size correction", "known_error": "As it's run here, 16 levels of single donors were 0.12 eV from measured ones on average, or 39% of their mean depth. It gave no value for 4 more, which may be the harder ones. The tests of the method as it's run here weren't blind: the calculation, and our rules for which values count, were refined after results on those cases had been seen, though nothing was fitted to them. With earlier builds and no larger supercell, a blind test missed our pass mark on 20 donors, whose depths were 0.15 eV from measured ones on average (75% of the mean depth). Formation energies were checked only for 8 interstitial 3d metals in Si, and were 0.43 eV (16%) from measured ones on average, and mostly too low.", "formation_energies": "They are VASP's, all raised by 0.02 eV, which is our DFT code's difference from it on single points at a charge of +1, each with its own elements. That is because VASP's PAW files here are lighter."}, "values": {"host_band_gap_in_HSE06_eV": 1.85, "stable_charges": [1, 0, -1], "transition_levels": [{"charges": "+1/0", "above_valence_band_eV": 1.13, "below_conduction_band_eV": 0.72}, {"charges": "0/-1", "above_valence_band_eV": 1.52, "below_conduction_band_eV": 0.32}], "formation_energy_with_fermi_level_at_valence_band_top_eV": {"+1": 3.2, "0": 4.33, "-1": 5.86, "-2": 8.03, "-3": 10.33}, "formation_energy_with_fermi_level_in_mid_gap_eV": 4.12, "growth_for_these_energies": {"favours_the_defect": "most", "chemical_potentials_from_elements_at_0_K_eV": {"C": 0.0, "Ga": -0.9}, "in_equilibrium_with": ["elemental As", "elemental C", "solid GaAs from the Materials Project"]}, "unpaired_electrons": {"+1": 0, "0": 1, "-1": 0}}, "bader_charges": {"method": "Bader's partition of r²SCAN's density in our DFT code, on VASP's structures and spins, in units of e. They are usually much smaller than formal charges.", "by_the_cell's_charge": {"+1": {"guest": -0.81, "atom_that_it_replaces": 0.79, "nearest_neighbours": [{"element": "As", "count": 4, "mean_charge": -0.87, "in_the_perfect_crystal": -1.45}]}, "0": {"guest": -0.71, "atom_that_it_replaces": 0.79, "nearest_neighbours": [{"element": "As", "count": 4, "mean_charge": -1.01, "in_the_perfect_crystal": -1.45}]}, "−1": {"guest": -0.89, "atom_that_it_replaces": 0.79, "nearest_neighbours": [{"element": "As", "count": 3, "mean_charge": -0.92, "in_the_perfect_crystal": -1.45}]}}}, "second_code": {"method": "Our DFT code repeated the stable states in r²SCAN as single points on VASP's structures and spins, with its own PAW files and its own energies of the elements. It then searched each for a lower electronic state, with the spin free and the atoms held. The structures, the band edges, any change in a larger supercell and any hydrogen-like estimate are taken from the first calculation, so those aren't checked.", "levels_above_valence_band": {"(+1/0)": {"VASP_eV": 1.13, "dft_eV": 1.14, "difference_as_percent_of_the_gap": 0.4}, "(0/−1)": {"VASP_eV": 1.52, "dft_eV": 1.52, "difference_as_percent_of_the_gap": -0.2}}, "formation_energy_from_the_elements_in_mid_gap": {"VASP_eV": 5.01, "dft_eV": 5.03, "difference_as_percent": 0.4}, "search_by_charge": {"+1": "It found no state more than 0.05 eV lower.", "0": "It found no state more than 0.05 eV lower.", "−1": "It found no state more than 0.05 eV lower."}}, "g0w0": {"method": "Our DFT code ran G₀W₀ from r²SCAN, without spin–orbit coupling, on the host's own cell, with a k-mesh of 4×4×3, and on the defect's closed shells, with the supercell's 48 sites and one k-point. A closed shell's quasiparticle gives the level with the atoms held, and our own code corrects that for the cell's size, taking its charge as a point. VASP's energy of the relaxation that follows is added where an electron leaves, and subtracted where one arrives. A level that takes several electrons at once is the mean of its steps. These levels weren't converged in the cell's size or checked against measurements, and a d or f level can depend strongly on the functional from which G₀W₀ starts.", "host's_gap_eV": 2.04, "levels": {"(+1/0)": {"r²SCAN's_level_as_percent_of_HSE06's_gap": 61, "G₀W₀'s_level_above_its_valence_band_eV": 1.3, "as_percent_of_its_gap": 64, "steps": [{"from_charge": 1, "to_charge": 0, "G₀W₀'s_level_with_the_atoms_held_eV": 1.49, "r²SCAN's_relaxation_energy_eV": 0.19}]}, "(0/−1)": {"r²SCAN's_level_as_percent_of_HSE06's_gap": 83, "G₀W₀'s_level_above_its_valence_band_eV": 1.61, "as_percent_of_its_gap": 79, "steps": [{"from_charge": -1, "to_charge": 0, "G₀W₀'s_level_with_the_atoms_held_eV": 0.85, "r²SCAN's_relaxation_energy_eV": 0.69, "change_in_a_larger_supercell_eV": 0.07}]}}}}, "HSE06": {"method": {"name": "HSE06 supercell at one k-point, with the atoms relaxed from where r²SCAN left them after a search in PBEsol, and corrected for its size, with r²SCAN's changes of energy in a larger supercell of 96 atoms at four k-points", "program": "Our DFT code, after the semilocal runs in VASP 6.6.1, with our own scripts for the search, the relaxations and the size correction", "known_error": "As it's run here, 19 levels of single donors were 0.10 eV from measured ones on average, or 32% of their mean depth. It gave no value for 1 more, which may be the harder ones. The tests of the method as it's run here weren't blind: the calculation, and our rules for which values count, were refined after results on those cases had been seen, though nothing was fitted to them. With an earlier build of VASP, no larger supercell and the atoms held, a blind test missed our pass mark on 20 donors, whose depths were 0.13 eV from measured ones on average (59% of the mean depth)."}, "values": {"host_band_gap_eV": 1.85, "stable_charges": [1, 0, -1], "transition_levels": [{"charges": "+1/0", "above_valence_band_eV": 1.27, "below_conduction_band_eV": 0.57}, {"charges": "0/-1", "above_valence_band_eV": 1.54, "below_conduction_band_eV": 0.3}], "capture_of_a_carrier": {"check_of_the_relaxation_energy": {"method": "r²SCAN in VASP, on its own structures, corrected for each cell's size", "in_the_first_supercell_at_one_k_point_eV": 0.13, "in_96_atoms_with_four_k_points_eV": 0.15}, "charge_before": 0, "captures": "hole", "zero_phonon_line_eV": 1.27, "relaxation_energy_eV": 0.18, "mean_phonon_energy_meV": 31, "huang_rhys_factor": 5.9, "classical_barrier_to_nonradiative_capture_eV": 1.64, "emission_peak_if_radiative_eV": 1.09, "emission_width_at_300_K_eV": 0.24}}}, "DD-RSH-CAM": {"method": {"name": "DD-RSH-CAM supercell at one k-point, with the atoms relaxed from where r²SCAN left them after a search in PBEsol, and corrected for its size, with r²SCAN's changes of energy in a larger supercell of 96 atoms at four k-points", "program": "Our DFT code, after the semilocal runs in VASP 6.6.1, with our own scripts for the search, the relaxations and the size correction", "known_error": "As it's run here, 20 levels of single donors were 0.15 eV from measured ones on average, or 50% of their mean depth, and mostly too deep. The tests of the method as it's run here weren't blind: the calculation, and our rules for which values count, were refined after results on those cases had been seen, though nothing was fitted to them. With an earlier build of VASP, no larger supercell and the atoms held, a blind test missed our pass mark on 17 donors, whose depths were 0.19 eV from measured ones on average (79% of the mean depth)."}, "values": {"host_band_gap_eV": 2.01, "stable_charges": [1, 0, -1], "transition_levels": [{"charges": "+1/0", "above_valence_band_eV": 1.27, "below_conduction_band_eV": 0.75}, {"charges": "0/-1", "above_valence_band_eV": 1.66, "below_conduction_band_eV": 0.35}]}}}, "formation_energy_from_the_elements_in_mid_gap": {"about": "The guest comes from its element at 0 K, and any atom that it replaces returns to its own, so no compound limits their chemical potentials. The Fermi level is in the middle of HSE06's gap, and each method has its own lowest charge there. The elements have r²SCAN's structures and magnetic orders in each method, but for weak moments and moves worth under 0.05 eV, and any change that r²SCAN found in a larger supercell is added in each. Unless it's noted otherwise, the r²SCAN and rev-vdW-DF2 values are VASP's, shifted by our DFT code's difference from it on single points in r²SCAN. The HSE06 value comes from the same code and supercells as its levels, with no dispersion forces. The rev-vdW-DF2 value comes from single points in VASP on r²SCAN's structures and spins, at each charge within 0.5 eV of the lowest in r²SCAN. HSE06's and rev-vdW-DF2's formation energies haven't been checked against measurements.", "r²SCAN": {"program": "VASP, shifted towards our DFT code", "charge": 1, "energy_eV": 5.03}, "HSE06": {"program": "our DFT code", "charge": 1, "energy_eV": 5.01, "by_charge_with_fermi_level_at_valence_band_top_eV": {"+1": 4.08, "0": 5.36, "−1": 6.9}}, "rev-vdW-DF2": {"program": "VASP, shifted towards our DFT code", "charge": 1, "energy_eV": 4.32}, "agreement": {"on_the_sign": "they agree", "spread_eV": 0.71, "spread_as_percent_of_the_mean_size": 15}}, "explaining_quantities": {"about": "These are for the first supercell, and the charges that came out stable, except those whose energy is only an estimate. Each functional relaxes from the last one's structure, and stops once it's predicted to gain under 8 meV more (16 in r²SCAN, after its first step), so distances may be a few hundredths of an Å off its own minimum, or still the last one's. One k-point can split bonds that should be equal, by as much as 6% for a soft centre in a narrow gap, and so a splitting of that size doesn't show a real distortion. A guest's move off its site may be false too. Orbitals are Kohn–Sham ones at the supercell's one k-point, which misses the band edges, and count from that functional's own valence-band top with no correction for the cell's charge, so they aren't transition levels. The nearest atoms needn't all be bonded.", "host_band_edges_on_r²SCAN's_structure_with_the_mean_potentials_aligned": {"r²SCAN": {"valence_band_top_eV": 0.0, "conduction_band_bottom_eV": 1.45}, "HSE06": {"valence_band_top_eV": -0.2, "conduction_band_bottom_eV": 1.65}}, "host_static_permittivity_in_r²SCAN_principal_values": [11.8, 11.8, 11.8], "r²SCAN": {"moments_and_shares": "within VASP's atomic spheres", "nearest_atoms_of_the_replaced_atom_Å": {"As": [2.46, 2.46, 2.46, 2.46]}, "by_charge": {"+1": {"nearest_atoms_Å": {"As": [2.1, 2.11, 2.11, 2.11]}, "guest_off_its_site_Å": 0.01, "largest_move_of_a_host_atom_Å": 0.36, "the_cell's_moment_μB": 0, "highest_filled_orbital": {"eV": -0.18, "percent_on_the_guest": 0}, "lowest_empty_orbital": {"eV": 1.19, "percent_on_the_guest": 20}}, "0": {"nearest_atoms_Å": {"As": [2.13, 2.14, 2.16, 2.16]}, "guest_off_its_site_Å": 0.01, "largest_move_of_a_host_atom_Å": 0.33, "the_cell's_moment_μB": 1, "moment_on_the_guest_μB": 0.14, "highest_filled_orbital": {"eV": 1.0, "percent_on_the_guest": 21}, "lowest_empty_orbital": {"eV": 1.32, "percent_on_the_guest": 20}}, "-1": {"nearest_atoms_Å": {"As": [2.02, 2.02, 2.03], "Al": [3.06]}, "guest_off_its_site_Å": 1.19, "largest_move_of_a_host_atom_Å": 0.36, "the_cell's_moment_μB": 0, "highest_filled_orbital": {"eV": 0.41, "percent_on_the_guest": 38}, "lowest_empty_orbital": {"eV": 1.74, "percent_on_the_guest": 20}}}}, "HSE06": {"moments_and_shares": "Hirshfeld's and Voronoi's, in our DFT code", "nearest_atoms_of_the_replaced_atom_Å": {"As": [2.46, 2.46, 2.46, 2.46]}, "by_charge": {"+1": {"nearest_atoms_Å": {"As": [2.1, 2.1, 2.11, 2.11]}, "guest_off_its_site_Å": 0.01, "largest_move_of_a_host_atom_Å": 0.36, "the_cell's_moment_μB": 0, "highest_filled_orbital": {"eV": -0.22, "percent_on_the_guest": 1}, "lowest_empty_orbital": {"eV": 1.65, "percent_on_the_guest": 12}}, "0": {"nearest_atoms_Å": {"As": [2.13, 2.14, 2.16, 2.16]}, "guest_off_its_site_Å": 0.01, "largest_move_of_a_host_atom_Å": 0.33, "the_cell's_moment_μB": 1, "moment_on_the_guest_μB": 0.13, "highest_filled_orbital": {"eV": 1.12, "percent_on_the_guest": 13}, "lowest_empty_orbital": {"eV": 1.74, "percent_on_the_guest": 13}}, "-1": {"nearest_atoms_Å": {"As": [2.01, 2.02, 2.02], "Al": [3.06]}, "guest_off_its_site_Å": 1.19, "largest_move_of_a_host_atom_Å": 0.36, "the_cell's_moment_μB": 0, "highest_filled_orbital": {"eV": 0.38, "percent_on_the_guest": 36}, "lowest_empty_orbital": {"eV": 2.16, "percent_on_the_guest": 13}}}}, "DD-RSH-CAM": {"moments_and_shares": "Hirshfeld's and Voronoi's, in our DFT code", "nearest_atoms_of_the_replaced_atom_Å": {"As": [2.46, 2.46, 2.47, 2.47]}, "by_charge": {"+1": {"nearest_atoms_Å": {"As": [2.09, 2.1, 2.1, 2.1]}, "guest_off_its_site_Å": 0.01, "largest_move_of_a_host_atom_Å": 0.37, "the_cell's_moment_μB": 0, "highest_filled_orbital": {"eV": -0.21, "percent_on_the_guest": 1}, "lowest_empty_orbital": {"eV": 1.68, "percent_on_the_guest": 12}}, "0": {"nearest_atoms_Å": {"As": [2.13, 2.14, 2.15, 2.15]}, "guest_off_its_site_Å": 0.01, "largest_move_of_a_host_atom_Å": 0.33, "the_cell's_moment_μB": 1, "moment_on_the_guest_μB": 0.14, "highest_filled_orbital": {"eV": 1.05, "percent_on_the_guest": 12}, "lowest_empty_orbital": {"eV": 1.77, "percent_on_the_guest": 12}}, "-1": {"nearest_atoms_Å": {"As": [2.02, 2.02, 2.02], "Al": [3.05]}, "guest_off_its_site_Å": 1.21, "largest_move_of_a_host_atom_Å": 0.37, "the_cell's_moment_μB": 0, "highest_filled_orbital": {"eV": 0.31, "percent_on_the_guest": 34}, "lowest_empty_orbital": {"eV": 2.25, "percent_on_the_guest": 14}}}}}, "structure": {"host": {"relaxed_in": "r²SCAN", "relaxed_by": "our DFT code", "cell": {"a": 4.014, "c": 5.669}, "sites": [["Ga", "1a", 0, 0, 0], ["Al", "1c", 0.5, 0.5, 0.5], ["As", "2g", 0, 0.5, 0.2507]], "starting_structure": "an ordered model of a disordered alloy, made by putting other elements into a structure from the Materials Project or the Crystallography Open Database and relaxing it with the learned potential PET-OMat"}, "defect_in_r²SCAN": {"supercell_vectors_Å": [[-4.014, -8.028, -5.669], [4.014, -8.028, 5.669], [-8.028, 4.014, 5.669]], "the_16_nearest_atoms_from_the_guest_by_charge_Å": {"+1": [["As", 0.0, 1.72, 1.2], ["As", 0.0, -1.73, 1.21], ["As", 1.72, 0.0, -1.23], ["As", -1.73, 0.01, -1.22], ["Al", 2.0, 1.91, 2.77], ["Al", 1.93, -1.99, -2.78], ["Al", -1.99, -1.94, 2.78], ["Al", -1.92, 2.02, -2.77], ["Al", -1.92, -2.0, -2.79], ["Al", 2.01, -1.93, 2.78], ["Al", -2.0, 1.94, 2.78], ["Ga", -3.94, 0.02, 0.08], ["Al", 1.95, 2.0, -2.78], ["Ga", 3.95, -0.02, 0.01], ["Ga", 0.04, 3.97, -0.04], ["Ga", 0.0, -3.98, -0.05]], "0": [["As", -1.74, 0.01, -1.23], ["As", 1.74, 0.0, -1.25], ["As", -0.01, 1.79, 1.21], ["As", -0.01, -1.79, 1.21], ["Al", 1.97, 1.95, 2.76], ["Al", -1.96, -1.96, 2.77], ["Al", -1.94, 2.0, -2.76], ["Al", 1.97, -1.96, 2.76], ["Al", -1.94, -1.99, -2.77], ["Al", 1.95, -1.98, -2.77], ["Ga", -3.93, 0.02, 0.06], ["Al", -1.97, 1.97, 2.77], ["Al", 1.96, 1.98, -2.77], ["Ga", 3.94, -0.02, 0.0], ["Ga", -0.01, -3.98, -0.01], ["Ga", 0.02, 3.98, 0.0]], "-1": [["As", 0.9, 0.01, -1.81], ["As", -0.86, 1.74, 0.59], ["As", -0.85, -1.75, 0.59], ["Al", 1.06, 1.96, 2.1], ["Al", 1.06, -1.97, 2.11], ["Ga", 3.1, -0.01, -0.72], ["As", -2.91, 0.02, -2.06], ["As", 1.02, -0.01, 3.57], ["As", 3.09, -2.0, 0.73], ["As", 3.1, 2.01, 0.72], ["Al", -2.92, -1.93, 2.03], ["Al", 0.96, 1.97, -3.41], ["Al", -2.93, 1.92, 2.04], ["Al", 0.98, -1.95, -3.43], ["Ga", -0.99, -3.9, -0.76], ["Ga", -1.0, 3.91, -0.74]]}}}, "notes": {"on all the methods": ["Charges from +1 to −3 were calculated, in a supercell of 48 atoms whose images lie 10.6 Å apart. There, at one mean-value k-point, away from Γ, VASP relaxed 49 defect structures with PBEsol, and then, with r²SCAN, the best at each charge that the defect held. A relaxation stops, often at its first step in the second functional, once it is predicted to gain under 4 meV more in the first or 8 meV in the second (16 after its first step), and that gain is counted. One that runs out of steps may have up to 50 meV left. The size correction (after Kumagai and Oba) uses a static permittivity of 11.8. Of the structures in PBEsol, 24 began from random distortions, at charges of +1, 0, −1 and −2. Where PBEsol left other forms near the best there, the lowest few were relaxed in r²SCAN too. Last, seven in PBEsol began from the best structure of a nearby charge. That stage found no clearly lower state that is counted.", "Only the nearest neighbours are listed, so longer bonds may be left out.", "Every value leaves out spin–orbit coupling, which in r²SCAN narrows the host's gap by 0.10 eV (7%).", "The host was relaxed with its symmetry kept. On a coarser k-mesh that both codes took, VASP's gap with the supercell's PAW files differs from our DFT code's in HSE06 by −0.003 eV (−0.2%), and in DD-RSH-CAM by −0.003 eV (−0.2%).", "DD-RSH-CAM's share of exact exchange comes from the electronic permittivity in r²SCAN, and wasn't made self-consistent. Fitted to the screening in the random-phase approximation on r²SCAN's bands, its inverse range is 1.20 Å⁻¹.", "The search can still miss a lower structure. In 91 settled defects of a random sample, twelve further random starting structures at each charge that they held lowered the least energy at some Fermi level by over 0.1 eV in 11, in r²SCAN's first supercell. The median of those falls was 0.4 eV (17% of the gap), and the largest 1.9 eV. Counting unstable charges too, 27 of 424 states fell by over 0.1 eV. This record's values include no such further random structures.", "To scale any error here, 0.1 eV is 5.4% of this crystal's gap in HSE06. The tests and other runs of ours that the methods' notes cite mostly used earlier builds of the programs."], "on r²SCAN": ["Aligned by the mean electrostatic potential, HSE06's valence-band top lies 0.20 eV below r²SCAN's, and its conduction-band bottom 0.19 eV above r²SCAN's, whose gap is 1.45 eV with the supercell's settings. Unless it is said below, a deep level stays put while those edges move, so its depth changes by that edge's shift.", "With r²SCAN, VASP also relaxed the states that are stable or nearly so in a larger supercell, of 96 atoms whose images lie 13.9 Å apart, and corrected them likewise. That changed their energies by −0.02 eV at +1, −0.02 eV at 0 and +0.05 eV at −1. In that cell they and the perfect crystal were last relaxed with four k-points in place of one, which by itself changed their energies by up to 0.06 eV. The results include those changes, while the structures and the relaxation that follows a capture are the first cell's. Any other charge takes the change of the nearest one that was repeated.", "At a charge of +1, it has 4 As at 2.11 Å, where Ga had 4 As at 2.46 Å. At a charge of 0, with one unpaired electron and 51% of the atoms' spin on one C and two As, it has 4 As at 2.15 Å, where Ga had 4 As at 2.46 Å. At a charge of −1, it has 3 As at 2.02 Å, where Ga had 4 As at 2.46 Å (of which 1 As is now 3.56 Å away), and lies 1.2 Å off the site.", "At a charge of −3 it or the atoms near it can rearrange, but the best such structure that was found misses being stable by 0.78 eV where it comes nearest: it has 3 As at 2.01 to 2.11 Å and 1 Al at 2.09 Å, where Ga had 4 As at 2.46 Å (of which 1 As is now 3.65 Å away), and lies 1.5 Å off the site, and one As atom has moved 0.8 Å towards the defect's site.", "These energies put the crystal 4 meV per atom above its competing phases of other formulas, which is within the functional's error, so it is taken as level with them, which narrows the chemical potentials' range or fixes them.", "The atoms then move, by 1.4 amu^½ Å in mass-weighted distance, and give 0.13 eV to phonons, so the emission peaks at 1.00 eV. Of that relaxation, 0.04 eV is the correction for the cell's size, mostly for the ions' polarisation beyond it. The motion and its forces are only those within the cell. By the forces that set off that motion, the phonons' mean energy is 31 meV, and so the Huang–Rhys factor is 4.3. That makes the band 0.15 eV wide at half its height in the cold, and 0.21 eV at 300 K. The two states' parabolas cross 1.9 eV up, which is the classical barrier to capture without light. Any error in HSE06's gap passes into these energies. Stiff modes rule the phonons' mean energy, so the Huang–Rhys factor is a lower bound. In our tests of an earlier version of this method in GaN, emission peaks were 0.15 to 0.9 eV too low, or 4 to 26% of its gap.", "The chemical potentials rest on energies at 0 K in r²SCAN, by our DFT code, of the elements, the host and any competing phases, each relaxed within its symmetry and searched for lower magnetic states in small cells. Those phases were picked from lists of known and predicted crystals by earlier calculations and learned potentials' estimates, so one may have been missed. Unmeasured cells that seem to be only the host with a little of the guest weren't counted."], "on HSE06": ["Our DFT code then relaxed the perfect cell and five of the defect's structures in HSE06, on the same lattice. The perfect cell's atoms hardly moved. The valence-band top and the gap of 1.85 eV are HSE06's by our DFT code for the crystal's own cell, whose atoms were relaxed likewise, but on a k-mesh and with its symmetry kept. That hardly changed the gap.", "At each structure's end our DFT code searched for a lower electronic state, with the net spin free. The atoms were held in that search, so it can miss a state that is lower only once they have moved. For the states that count it found none more than 0.03 eV lower.", "With r²SCAN, VASP also relaxed the states that are stable or nearly so in a larger supercell, of 96 atoms whose images lie 13.9 Å apart, and corrected them likewise. That changed their energies by −0.02 eV at +1, −0.02 eV at 0 and +0.05 eV at −1. In that cell they and the perfect crystal were last relaxed with four k-points in place of one, which by itself changed their energies by up to 0.06 eV. HSE06 wasn't run in that cell, and its energies at those charges are given the same changes. Any other charge takes the change of the nearest one that was repeated.", "At a charge of +1, it has 4 As at 2.10 Å, where Ga had 4 As at 2.46 Å. At a charge of 0, with one unpaired electron and 52% of the atoms' spin on one C and four As, it has 4 As at 2.13 to 2.16 Å, where Ga had 4 As at 2.46 Å. At a charge of −1, it has 3 As at 2.02 Å, where Ga had 4 As at 2.46 Å (of which 1 As is now 3.51 Å away), and lies 1.2 Å off the site.", "At a charge of −3 it can rearrange, but the best such structure that was found misses being stable by 0.80 eV where it comes nearest: it has 3 As at 2.01 to 2.11 Å and 1 Al at 2.09 Å, where Ga had 4 As at 2.46 Å (of which 1 As is now 3.61 Å away), and lies 1.5 Å off the site, and one As atom has moved 0.8 Å towards the defect's site.", "The defect's own relaxation in HSE06 gained 0.00 eV at +1, 0.00 eV at 0, 0.01 eV at −1, 0.02 eV at −2 and 0.01 eV at −3.", "The atoms then move, by 1.6 amu^½ Å in mass-weighted distance, and give 0.18 eV to phonons, so the emission peaks at 1.09 eV. Of that relaxation, 0.04 eV is the correction for the cell's size, mostly for the ions' polarisation beyond it. The motion and its forces are only those within the cell. By the forces that set off that motion, the phonons' mean energy is 31 meV, and so the Huang–Rhys factor is 5.9. That makes the band 0.18 eV wide at half its height in the cold, and 0.24 eV at 300 K. The two states' parabolas cross 1.6 eV up, which is the classical barrier to capture without light. Any error in HSE06's gap passes into these energies. Stiff modes rule the phonons' mean energy, so the Huang–Rhys factor is a lower bound. This hybrid's light, as it's calculated here, wasn't checked against measurement."], "on DD-RSH-CAM": ["Our DFT code then relaxed the perfect cell and five of the defect's structures in DD-RSH-CAM, on the same lattice. The perfect cell's atoms moved by up to 0.01 Å, which gained 0.01 eV, and the defect's structures were given the same moves beforehand. The valence-band top and the gap of 2.01 eV are DD-RSH-CAM's by our DFT code for the crystal's own cell, whose atoms were relaxed likewise, but on a k-mesh and with its symmetry kept. That narrowed the gap by 0.01 eV. DD-RSH-CAM's share of exact exchange falls from 100% at short range to 10% at long range, which is the inverse of the crystal's electronic permittivity, and is half way between at 0.4 Å.", "At each structure's end our DFT code searched for a lower electronic state, with the net spin free. The atoms were held in that search, so it can miss a state that is lower only once they have moved. For the states that count it found none more than 0.03 eV lower.", "With r²SCAN, VASP also relaxed the states that are stable or nearly so in a larger supercell, of 96 atoms whose images lie 13.9 Å apart, and corrected them likewise. That changed their energies by −0.02 eV at +1, −0.02 eV at 0 and +0.05 eV at −1. In that cell they and the perfect crystal were last relaxed with four k-points in place of one, which by itself changed their energies by up to 0.06 eV. DD-RSH-CAM wasn't run in that cell, and its energies at those charges are given the same changes. Any other charge takes the change of the nearest one that was repeated.", "That puts (+1/0) 0.72 eV and (0/−1) 0.32 eV below HSE06's conduction-band bottom.", "At a charge of +1, it has 4 As at 2.10 Å, where Ga had 4 As at 2.46 Å. At a charge of 0, with one unpaired electron and 53% of the atoms' spin on one C and four As, it has 4 As at 2.13 to 2.15 Å, where Ga had 4 As at 2.46 Å. At a charge of −1, it has 3 As at 2.02 Å, where Ga had 4 As at 2.46 Å (of which 1 As is now 3.50 Å away), and lies 1.2 Å off the site.", "At a charge of −3 it can rearrange, but the best such structure that was found misses being stable by 0.57 eV where it comes nearest: it has 3 As at 2.01 to 2.11 Å and 1 Al at 2.09 Å, where Ga had 4 As at 2.46 Å (of which 1 As is now 3.60 Å away), and lies 1.5 Å off the site, and one As atom has moved 0.8 Å towards the defect's site.", "The defect's own relaxation in DD-RSH-CAM gained 0.02 eV at +1, 0.01 eV at 0, 0.03 eV at −1, 0.03 eV at −2 and 0.03 eV at −3.", "Of that relaxation, 0.04 eV is the correction for the cell's size, mostly for the ions' polarisation beyond it. The motion and its forces are only those within the cell. By the forces that set off that motion, the phonons' mean energy is 31 meV, and so the Huang–Rhys factor is 6.5. That makes the band 0.18 eV wide at half its height in the cold, and 0.25 eV at 300 K. The two states' parabolas cross 1.4 eV up, which is the classical barrier to capture without light. Any error in DD-RSH-CAM's gap passes into these energies. Stiff modes rule the phonons' mean energy, so the Huang–Rhys factor is a lower bound. This hybrid's light, as it's calculated here, wasn't checked against measurement."]}, "run_times": ["HSE06 single point, with a search for lower states, in our DFT code, 2 runs (48 atoms): 96 to 248 s each on 8 vCPUs (AMD EPYC, Intel Xeon).", "HSE06 relaxation, with a search for lower states, in our DFT code, 6 runs (48 atoms): 94 to 1,038 s each on 8 vCPUs (AMD EPYC, Intel Xeon).", "HSE06 band edges of the host in our DFT code, 2 runs (4 atoms): 8 to 16 s each on 16 vCPUs (Intel Xeon).", "HSE06 relaxation of the host's own cell in our DFT code (4 atoms): 9 s on 8 vCPUs (AMD EPYC).", "DD-RSH-CAM single point, with a search for lower states, in our DFT code, 2 runs (48 atoms): 102 to 365 s each on 8 vCPUs (AMD EPYC, Intel Xeon).", "DD-RSH-CAM relaxation, with a search for lower states, in our DFT code, 6 runs (48 atoms): 262 to 945 s each on 8 vCPUs (AMD EPYC).", "DD-RSH-CAM band edges of the host in our DFT code, 2 runs (4 atoms): 8 to 19 s each on 16 vCPUs (AMD EPYC, Intel Xeon).", "DD-RSH-CAM relaxation of the host's own cell in our DFT code (4 atoms): 11 s on 8 vCPUs (AMD EPYC).", "HSE06 single point of a reference in our DFT code, 2 runs (4 atoms): 16 to 28 s each on 8 vCPUs (AMD EPYC).", "r²SCAN single point, with a search for lower states, in our DFT code, 4 runs (48 atoms): 41 to 103 s each on 8 vCPUs (AMD EPYC).", "r²SCAN single point of a reference in our DFT code, 2 runs (4 atoms): 4 s each on 8 vCPUs (AMD EPYC).", "G₀W₀ of the host in our DFT code (4 atoms): 7 s on 16 vCPUs (AMD EPYC).", "G₀W₀ of a doped supercell in our DFT code, 2 runs (48 atoms): 52 to 69 s each on 16 vCPUs (AMD EPYC)."]}